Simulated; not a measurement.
{"formula": "LiV2O2(BO3)", "space_group": "P2_1/c", "property": "magnetic ground state among collinear orders", "method": {"name": "r²SCAN+U (U = 1 eV on V)", "program": "dft", "known_error": "On oxides and halides with a U in our tests, it told rightly whether a magnet has a net moment or is an antiferromagnet in 158 of 184, missed measured ordered moments by 0.3 μB on average, and gave an order to 10 of 11 that really have none. Its competing phases and elements may have used any of our builds. Put on one zero, their energies agreed within 0.13 meV per atom in nine of ten, but about one magnetic run in fifty ended in another state."}, "notes": ["The moments are spins alone, and a site's is that within a sphere whose radius is about 0.4 of its atom's shortest bond.", "A label such as V1 counts that element's sites, in the structure's order.", "In our tests on oxides, the gap in r²SCAN with a U missed measured ones by 0.5 eV on average, and was about as often too wide as too narrow.", "With a U, an order of the d orbitals can distort a crystal far more than it really does."], "caution": "Some of these results are doubtful; see the notes after them.", "values": {"magnetic_order": "antiferromagnetic", "kind_of_order_is_decided_in_this_method": true, "net_moment_μB_per_formula_unit": 0.0, "site_moments_μB": {"V1": [1.5, -1.5], "V2": [1.48, -1.48]}, "list_of_orders": [{"order": "spins opposed in all of the V1–V1 pairs at 3.00 Å, none at 5.16 Å, all of the V2–V2 pairs at 5.28 Å and all of the V1–V1 pairs at 5.75 Å", "energy_meV_per_magnetic_atom": -4.6}, {"order": "spins opposed in all of the V1–V1 pairs at 3.00 Å, none at 5.16 Å, none of the V2–V2 pairs at 5.28 Å and all of the V1–V1 pairs at 5.75 Å", "energy_meV_per_magnetic_atom": -4.6}, {"order": "spins opposed in all of the V1–V1 pairs at 3.00 Å, all at 5.16 Å, all of the V2–V2 pairs at 5.28 Å and none of the V1–V1 pairs at 5.75 Å", "energy_meV_per_magnetic_atom": -4.5}, {"order": "the ground state's order (spins opposed in all of the V1–V1 pairs at 3.00 Å, all at 5.16 Å, none of the V2–V2 pairs at 5.28 Å and none of the V1–V1 pairs at 5.75 Å)", "energy_meV_per_magnetic_atom": -4.4}, {"order": "parallel spins", "energy_meV_per_magnetic_atom": 0}]}, "structure": {"cell": {"a": 2.978, "b": 12.248, "c": 9.191, "beta": 90.03}, "sites": [["Li", "2a", 0, 0, 0], ["Li", "2d", 0.5, 0, 0.5], ["V", "4e", 0.0055, 0.11, 0.7412], ["V", "4e", 0.4939, 0.7162, 0.4979], ["B", "4e", 0.0026, 0.1369, 0.2767], ["O", "4e", 0.0001, 0.0417, 0.3469], ["O", "4e", 0.0017, 0.6469, 0.3747], ["O", "4e", 0.0099, 0.2361, 0.3556], ["O", "4e", 0.4979, 0.1519, 0.6104], ["O", "4e", 0.4995, 0.0808, 0.8815]], "relaxed_in": "r²SCAN+U (U = 1 eV on V)", "starting_structure": "a calculated one from the Materials Project"}, "ground_state": {"method": "r²SCAN+U", "program": "dft", "energy_above_hull_meV_per_atom": 2}, "notes_on_the_results": {"notes": ["By their coarse meshes of k-points, the list's energies can be several meV off.", "The crystal's structure is within 0.1 Å of space group Pbam.", "The crystal's relaxation began in space group Pbam with 36 atoms in the primitive cell, and didn't keep that symmetry.", "Spins are opposed in all of the V1–V1 pairs at 2.98 Å and in all of the V2–V2 pairs at 2.98 Å.", "This is the lowest state found from 63 collinear starts. The list's distances and energies, per V, are from rougher runs with fewer k-points, on the structure relaxed from parallel spins. With the two compared states relaxed and with the full k-points, this state lies 9.0 meV per V below parallel spins. The order that is lowest in the list ends 0.3 meV per V above this one. The list leaves out further states, from −4.2 up.", "The electrons with a U may settle in several states, and this is the lowest that a search found in this cell. The orbitals with a U have less symmetry than the starting structure, and the atoms were free to follow."]}}